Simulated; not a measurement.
{"formula": "In3NpCl6", "space_group": "P2_1/c", "property": "magnetic ordering temperature, exchange couplings and magnons", "method": {"name": "r²SCAN+U (U = 1 eV on Np) fit to collinear orders' energies, with a classical Monte Carlo", "program": "The DFT code and UppASD 6.0.2", "known_error": "Our tests had too few crystals with such spins to give its error."}, "notes": ["These values belong to the calculated collinear order, which may well not be the real one, and another order would have others.", "The couplings are from the energies of collinear orders, with the relaxed crystal held. 13 runs were made, in cells of up to 40 atoms. The k-meshes have 8 to 18 points.", "The Curie–Weiss temperature is much rougher than an ordering temperature, and can have the wrong sign where couplings compete.", "With the same couplings, quantum spins S would have mean-field and Curie–Weiss temperatures (S + 1)/S times as large as these classical ones.", "With a U the couplings and magnons may still be too strong. Classical spins order too low, which can hide that in the temperature.", "The remaining notes are on the crystal's structure and ground state.", "The ground state's moments on neptunium are the spins alone, without the orbital moments that spin–orbit coupling brings. The real moments on neptunium, and their order, may be quite different, or they may vanish.", "With spin–orbit coupling a gap in r²SCAN+U is usually too narrow, so it needn't be nearer the real one than the gap without.", "r²SCAN+U can choose the wrong magnetic order, or give one to a crystal that really has none."], "caution": "Some of these results are doubtful; see the notes after them.", "values": {"curie_temperature_K": null}, "structure": {"cell": {"a": 7.335, "b": 8.452, "c": 12.243, "beta": 120.89}, "sites": [["In", "2a", 0, 0, 0], ["In", "4e", 0.201, 0.0736, 0.7339], ["Np", "2d", 0.5, 0, 0.5], ["Cl", "4e", 0.1401, 0.1538, 0.4645], ["Cl", "4e", 0.256, 0.7308, 0.4161], ["Cl", "4e", 0.422, 0.0745, 0.2602]], "relaxed_in": "r²SCAN+U (U = 1 eV on Np)", "starting_structure": "a calculated one from the Open Quantum Materials Database"}, "ground_state": {"method": "r²SCAN+U", "program": "dft", "energy_above_hull_meV_per_atom": 45, "magnetic_order": "ferromagnetic", "kind_of_order_is_decided_in_this_method": false}, "notes_on_the_results": {"notes": ["The fit is too poor for any of the figures below to be given as a value. Such a misfit comes from couplings of more than two spins, from orbitals that are filled differently in different orders, or from longer couplings than could be fitted.", "They are fitted to E = −Σ J e·e over pairs of unit vectors, so a positive J favours parallel spins. There are 4 couplings, out to 8.5 Å, which take in those of longer bonds. Of the couplings, 3 are too small to tell from none, and taken as none. The fit misses the energies by 0.02 meV per spin, where those energies span 0.08 meV per spin. The spins are Np 4.0 μB, by the orders' net moments. Spin–orbit coupling is left out, and the functional describes the f moments of Np badly, so what follows may be far from the truth.", "The chief couplings in meV, each with the first atom's number of such neighbours: Np–Np +0.01 (2 at 8.45 Å).", "All of one atom's couplings add up to: Np +0.03 meV.", "In the model this order is stable against every small turn, so no spiral, canting or other order lies lower.", "In a classical Monte Carlo (UppASD) it orders at 0.00 K, against 0.10 K in mean field. Its couplings of over a twentieth of the strongest join the spins only into chains. The Monte Carlo's figure then rests on what little holds the order together, and on the shape of the sample that was simulated, so it isn't given as a value. Whether and where the real crystal orders would also depend on quantum fluctuations and on the anisotropy, which is left out. The Curie–Weiss temperature is +0.10 K for these classical spins.", "Magnons, by UppASD's linear spin-wave theory without anisotropy: their band is 0.03 meV wide, and the long waves depend too much on distant couplings to be settled.", "The remaining notes are on the crystal's structure and ground state.", "The magnetic order is undecided, since the lowest states are too close to rank with confidence. The spins lie 7.3 Å or more apart and hardly couple, so they would be paramagnetic at all but the lowest temperatures.", "The gap depends on the order: in r²SCAN+U and on the same k-points, another state, with opposed spins and no net moment, has a gap that is 0.09 eV wider."]}, "run_times": {"this_property": ["r²SCAN+U single point, 12 runs (spin-polarised): from 35 s (20 atoms, 18 k-points) to 2.8 min (40 atoms, 8 k-points) on 16 vCPUs (Intel Xeon), summing to 19 min.", "r²SCAN+U single point (20 atoms, 18 k-points, spin-polarised): 2.9 min on 4 vCPUs (Intel Xeon).", "UppASD, classical Heisenberg Monte Carlo temperature scan with the model's ground state and spin waves (2 spins and 2 couplings per cell, supercells of some thousands of spins): 27 s on 16 vCPUs (AMD EPYC).", "Together these used 5.3 vCPU-hours."]}}